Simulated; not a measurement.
{"formula": "Cs4TeSe", "space_group": "P4/mmm", "property": "relaxed structure and formation energy", "method": {"name": "r²SCAN+rVV10", "program": "dft"}, "notes": ["A learned potential took the relaxation's first steps, and DFT finished it. No distortion of lower symmetry was looked for, except any that an order of spins or orbitals brings, so the crystal may be unstable against one.", "The values with spin–orbit coupling rest on a further run, with no atom moved. All the others leave it out.", "The hull is built from a list of measured and predicted phases of these elements, in the same method. Most of those were relaxed by a learned potential and then loosely by DFT, which in a few left the potential's cell as it was.", "The formation energy is relative to bcc Cs, trigonal Te and trigonal Se.", "Our list of phases has no other structure of this formula, so none was compared.", "The gap in r²SCAN+rVV10 is typically 20 to 30% too narrow, by our tests."], "structure": {"cell": {"a": 6.062, "c": 8.664}, "sites": [["Cs", "4i", 0, 0.5, 0.2635], ["Te", "1a", 0, 0, 0], ["Se", "1d", 0.5, 0.5, 0.5]], "relaxed_in": "r²SCAN+rVV10", "before_relaxation": {"source": "a calculated one from the Open Quantum Materials Database", "space_group": "P4/mmm", "cell": {"a": 6.174, "c": 8.768}, "sites": [["Cs", "4i", 0, 0.5, 0.261], ["Te", "1a", 0, 0, 0], ["Se", "1d", 0.5, 0.5, 0.5]]}}, "values": {"formation_energy_eV_per_atom": -1.263, "energy_above_hull_meV_per_atom": 25, "cohesive_energy_eV_per_atom": 2.65, "band_gap_eV": 2.01, "gap_is_direct": false, "least_direct_gap_eV": 2.04, "density_g_per_cm3": 3.85, "volume_Å3_per_atom": 53.05, "magnetic_order": "none", "formation_energy_with_spin_orbit_eV_per_atom": -1.262, "band_gap_with_spin_orbit_eV": 1.93, "least_direct_gap_with_spin_orbit_eV": 1.93, "dimensions_of_bonding": 3, "is_polar": false, "nearest_neighbours_Å": {"Cs–Se": 3.66, "Cs–Te": 3.79}, "neighbours": {"Cs": "2 Se at 3.66 Å and 2 Te at 3.79 Å [CsSe₂Te₂ tetrahedron]", "Te": "8 Cs at 3.79 Å [TeCs₈ cube]", "Se": "8 Cs at 3.66 Å [SeCs₈ cube]"}, "lowest_mixture_of_other_formulas": [{"formula": "Cs2Se", "space_group": "Pnma", "share_of_atoms": 0.5, "formation_energy_eV_per_atom": -1.319, "structure_is_from": "the Materials Project"}, {"formula": "Cs2Te", "space_group": "Pnma", "share_of_atoms": 0.5, "formation_energy_eV_per_atom": -1.257, "structure_is_from": "the Materials Project"}], "energy_above_that_mixture_meV_per_atom": 25}, "notes_on_the_results": {"notes": ["The relaxed crystal is itself among the listed phases, one from OQMD.", "No moments survive from a start with parallel spins.", "The band gap is indirect, from M to Γ. The least direct gap lies at Γ."], "on_the_method": {"known_error": "On compounds with a large volume per atom in our tests, it missed measured formation enthalpies by 0.06 eV per atom and volumes by 1.7% on average. Its competing phases and elements may have used any of our builds. Put on one zero, their energies agreed within 0.13 meV per atom in nine of ten, but about one magnetic run in fifty ended in another state."}}, "run_times": {"relaxation_and_ground_state": ["The learned potential PET-MAD, first guess at the structure, which DFT may not use (6 atoms): 11 s on 4 vCPUs (Intel Xeon).", "r²SCAN+rVV10 single point, 2 runs (6 atoms, 36 k-points): 7 s and 9 s (spin-polarised) on 4 vCPUs (Intel Xeon).", "r²SCAN+rVV10 relaxation, 2 runs (6 atoms): 10 s (36 k-points, 5 steps) and 13 s (108 k-points, 2 steps) on 4 vCPUs (Intel Xeon).", "r²SCAN+rVV10 single point with band energies, 2 runs (6 atoms, 36 k-points): 8 s (bands at 22 k-points) and 30 s (bands at 64 k-points) on 4 vCPUs (Intel Xeon).", "r²SCAN+rVV10+SOC single point with band energies (6 atoms, 36 k-points, bands at 9 k-points): 8 s on 16 vCPUs (AMD EPYC).", "Together these used 8.0 vCPU-minutes."]}}